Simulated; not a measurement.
{"formula": "NaNdO2", "space_group": "I4_1/amd", "property": "elastic stiffness", "method": {"name": "r²SCAN, from the stresses under strains of about 1% with the atoms relaxed, at 0 K", "program": "our DFT code", "known_error": "In our tests of r²SCAN on semiconductors and insulators without moments, the bulk modulus was typically 6% from the measured one (167 crystals), and the shear modulus 4%, mostly too high (57)."}, "notes": ["The constants are the independent ones, in Voigt's notation, with x along a and y in the plane of a and b.", "The first three moduli are a polycrystal's, as Hill's means of Reuss's and Voigt's bounds, and they give the sound speeds and the Debye temperature. The hydrostatic bulk modulus is a single crystal's, in the limit of zero pressure. The minimum conductivity is Cahill's estimate of what vibrations alone would carry in the same solid fully disordered, at high temperature, and isn't the crystal's.", "An elastically stable crystal can still have unstable vibrations.", "With 4f held in the core, any softening from those electrons' order or their response to a strain is left out. In our tests on 19 such crystals of trivalent lanthanides, eight of them elements, the bulk modulus was typically 4% from the measured one.", "The remaining notes are on the crystal's structure and ground state.", "Nd is calculated as trivalent, with its 4f electrons held in the core, so their moment and levels are left out. Its PAW file is pslibrary's, regenerated with an added f projector that was set by agreement with VASP.", "The gap in r²SCAN is usually too narrow, but the 4f levels that are left out, above all Pr's and Tb's, can really lie inside a wide gap, and make the real one narrower still."], "caution": "The crystal's structure or ground state is in some doubt; see the notes after the results.", "values": {"bulk_modulus_GPa": 93.0, "shear_modulus_GPa": 46.0, "young_modulus_GPa": 118, "poisson_ratio": 0.29, "elastically_stable": true, "elastic_constants_GPa": {"C11": 198, "C12": 101, "C13": 66.7, "C33": 83.7, "C44": 49.3, "C66": 63.9}, "density_g_per_cm3": 5.36, "hydrostatic_bulk_modulus_GPa": 80.8, "bulk_modulus_bounds_GPa": [80.8, 105], "shear_modulus_bounds_GPa": [43.1, 48.8], "universal_anisotropy_index": 0.97, "bulk_over_shear_modulus": 2.02, "young_moduli_along_x_y_z_GPa": [129, 129, 53.9], "linear_compressibilities_along_x_y_z_per_TPa": [1.06, 1.06, 10.3], "longitudinal_sound_speed_km_per_s": 5.37, "transverse_sound_speed_km_per_s": 2.93, "mean_sound_speed_km_per_s": 3.27, "debye_temperature_K": 391, "minimum_lattice_thermal_conductivity_W_per_m_K": 1.0}, "structure": {"origin_choice": 2, "cell": {"a": 4.748, "c": 10.958}, "sites": [["Na", "4a", 0, 0.75, 0.125], ["Nd", "4b", 0, 0.25, 0.375], ["O", "8e", 0, 0.25, 0.1552]], "relaxed_in": "r²SCAN", "starting_structure": "a calculated one from the Materials Project"}, "ground_state": {"method": "r²SCAN", "program": "our DFT code", "energy_above_hull_meV_per_atom": 0, "magnetic_order_without_4f_moments": "none"}, "notes_on_the_results": {"notes": ["The remaining notes are on the crystal's structure and ground state.", "Learned potentials relaxed some other structures of this formula and put them higher, and DFT didn't calculate them, so one may still be lower."]}, "run_times": {"this_property": ["Our DFT code, r²SCAN relaxation in a fixed cell for the elastic constants, 2 runs (8 atoms, 147 k-points): 8 s (4 steps) and 9 s (5 steps) on 16 vCPUs (AMD EPYC).", "Our DFT code, r²SCAN relaxation in a fixed cell for the elastic constants, 3 runs (8 atoms, 147 k-points): from 7 s (1 step) to 14 s (3 steps) on 4 vCPUs (AMD EPYC), summing to 33 s.", "Together these used 6.7 vCPU-minutes."]}}